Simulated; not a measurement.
{"formula": "Am3TaO7", "space_group": "Cmcm", "property": "magnetic ground state among collinear orders", "method": {"name": "r²SCAN", "program": "dft", "known_error": "On compounds of Ce, Yb and the actinides in our tests, it told rightly whether a magnet has a net moment or is an antiferromagnet in 29 of 41, and gave moments to 30 of 43 that have no magnetic order."}, "notes": ["The moments are spins alone, and a site's is that within a sphere whose radius is about 0.4 of its atom's shortest bond.", "A label such as Am1 counts that element's sites, in the structure's order.", "The values with spin–orbit coupling rest on a further run, with no atom moved and the spins started along c. All the others leave it out.", "Nearly all the compounds of Am from which the hull is built are copies of like elements' compounds, so a missing competing phase is likelier than usual.", "A partly filled 5f shell has several states in r²SCAN, and a calculation can end in one that is up to 0.1 eV per atom above the lowest, with another gap and another ranking of the magnetic orders. In our tests against measurement, r²SCAN bound trivalent americium too weakly, by about 0.8 eV for each Am atom, and tetravalent by 0.4. So it can make americium divalent where it really isn't.", "The moments on americium are the spins alone, without the orbital moment. In trivalent americium, the usual kind, the orbital moment cancels the spin, so americium may really have no moment.", "r²SCAN puts the filled 5f levels of americium too high and the empty ones too low, so the real gap may be much wider than r²SCAN's, as it was by 1.5 to 2 eV in our tests of three dioxides.", "The ground state's two gaps alone don't show whether spin–orbit coupling has inverted the bands."], "caution": "Some of these results are doubtful; see the notes after them.", "structure": {"cell": {"a": 7.482, "b": 10.825, "c": 7.702}, "sites": [["Am", "4a", 0, 0, 0], ["Am", "8g", 0.2347, 0.2657, 0.25], ["Ta", "4b", 0, 0.5, 0], ["O", "4c", 0, 0.1326, 0.25], ["O", "4c", 0, 0.4463, 0.25], ["O", "4c", 0, 0.8709, 0.25], ["O", "16h", 0.1952, 0.3774, 0.5285]], "relaxed_in": "r²SCAN", "starting_structure": "a guess, made by putting other elements into another crystal's structure, with its cell estimated from like compounds, by learned potentials and a fit to DFT's volumes"}, "values": {"magnetic_order": "ferromagnetic", "kind_of_order_is_decided_in_this_method": true, "net_moment_μB_per_formula_unit": 18.0, "magnetisation_T": 1.35, "site_moments_μB": {"Am1": 5.51, "Am2": 5.34, "O1": -0.09, "O3": -0.07}, "with_spin_orbit": {"sizes_of_spin_moments_μB": {"Am": {"from": 5.16, "to": 5.33}}, "net_spin_moment_μB_per_formula_unit": 17.52}, "without_it_on_the_same_k_points": {"sizes_of_spin_moments_μB": {"Am": {"from": 5.34, "to": 5.51}}, "net_spin_moment_μB_per_formula_unit": 18.0}, "list_of_orders": [{"order": "parallel spins", "energy_meV_per_magnetic_atom": 0}, {"order": "spins opposed in none of the Am2–Am2 pairs at 3.51 Å, all of the Am1–Am2 pairs at 3.75 Å, none of the Am1–Am1 pairs at 3.85 Å and all of the Am2–Am2 pairs at 3.87 Å", "energy_meV_per_magnetic_atom": 1.2}, {"order": "spins opposed in none of the Am2–Am2 pairs at 3.51 Å, half of the Am1–Am2 pairs at 3.75 Å, all of the Am1–Am1 pairs at 3.85 Å and all of the Am2–Am2 pairs at 3.87 Å", "energy_meV_per_magnetic_atom": 2.2}, {"order": "spins opposed in all of the Am2–Am2 pairs at 3.51 Å, half of the Am1–Am2 pairs at 3.75 Å, none of the Am1–Am1 pairs at 3.85 Å and all of the Am2–Am2 pairs at 3.87 Å", "energy_meV_per_magnetic_atom": 7.9}]}, "ground_state": {"method": "r²SCAN", "program": "dft", "energy_above_hull_meV_per_atom": 0}, "notes_on_the_results": {"notes": ["By their coarse meshes of k-points, the list's energies can be several meV off.", "This is the lowest state found from 19 collinear starts. The list's distances and energies, per Am, are from rougher runs with fewer k-points, on the structure relaxed from parallel spins. With the two compared states relaxed and with the full k-points, the best other state of short period (spins opposed in none of the Am2–Am2 pairs at 3.51 Å, half of Am1–Am2 at 3.75 Å, all of Am1–Am1 at 3.85 Å and all of Am2–Am2 at 3.87 Å) lies 1.9 meV per Am higher. An order that turns over less often, as with two layers up and two down, or unevenly, as with one spin in four, lies closer to parallel spins, at +1.2 meV per Am with the full k-points, but isn't counted as the best other state. The list leaves out further states, from +2.4 up."]}}